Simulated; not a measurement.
{"material": "amorphous SiO₂/largely crystalline HfO₂ with an oxide layer of 75% Y and 25% La", "family": "dipole layers between amorphous silica and largely crystalline hafnia", "design": {"dopant": "Y", "codopant": "La", "share": 25}, "added_cations_1e14_per_cm2": {"La": 1.81, "Y": 5.44}, "method": "Learned potentials made this structure. NEP89 quenched the two films, and PET-MAD relaxed them, and then, with every mass set to 25 u, melted the middle of the stack at 5000 K, held it at 3200 K for 4.5 ps, cooled it to 1400 K in 9 ps and then to 100 K, and relaxed it. r²SCAN at 500 eV (PAW, Γ point, dipole correction) then relaxed it for up to 12 steps, towards 0.12 eV/Å. Atoms tagged 0 stayed where the potentials put them, and those tagged 2 moved as one body. The undoped stacks' and crystalline oxides' values were calculated beforehand in the DFT code, with the same PAW files. A threshold shift is the vacuum step of a blank, which is the same stack with a layer of HfO₂, less this stack's.", "check_against_measurements": "This method missed its check: for six elements, differences between mean shifts were 0.32 V off, where 0.25 was allowed and predicting no change gives 0.44. That supports a large change's direction, and not its size. The other quantities are unchecked. Measured with Y alone, in other stacks: −0.14 V for 0.1 nm of its oxide, and −0.22 V for 0.7 nm (Zheng et al., IEEE Transactions on Electron Devices, 2022).", "limits": "There is no silicon channel, gate metal or fixed charge, and the layer was put at the interface by hand. The potentials have no explicit long-range electrostatics. PET-MAD's energies favour large dipoles more than r²SCAN's do, so it probably exaggerates differences between layers. The slab's free faces can set its gap. The melt's height is fixed by an assumed volume for each oxide, which the added thickness mostly repeats.", "note": "This is one small glass. Its step scatters from glass to glass by 0.6 to 1.2 V, depending on the layer, so only the mean of many is a prediction. A state's shares are as the DFT code divides it among the atoms, and another division would give other shares.", "zero_of_the_shifts": "The blank only adds HfO₂ to HfO₂, which should shift nothing, yet its vacuum step lies 0.26 ± 0.05 V from that of the stack with no layer, for an unknown cause. So the zero of these shifts is unsure by about that much, and those from the blank were mostly more negative than the measured ones.", "threshold_shift_of_all_cells_V": {"mean": -0.357, "standard_error": 0.072, "cells": 128, "mean_from_the_stack_with_no_layer": -0.092}, "r2SCAN": {"vacuum_step_hafnia_less_silica_eV": -1.585, "slab_gap_eV": 4.138, "highest_filled_state_shares": {"O": 0.94, "Si": 0.02, "Hf": 0.01, "Y": 0.03, "La": 0.0}, "lowest_empty_state_shares": {"O": 0.39, "Si": 0.0, "Hf": 0.61, "Y": 0.0, "La": 0.0}, "threshold_shift_V": 0.617, "largest_force_left_eV_per_angstrom": 0.06, "dopants": {"La": {"effective_coordination_number": 5.42, "oxygen_bond_angstrom": 2.459, "share_of_its_oxygens_on_Si": 0.55, "share_of_its_oxygens_on_Hf": 0.55}, "Y": {"effective_coordination_number": 5.31, "oxygen_bond_angstrom": 2.239, "share_of_its_oxygens_on_Si": 0.46, "share_of_its_oxygens_on_Hf": 0.54}}, "Si_O_Si_bridges": 42, "oxygens_on_one_Si": 12, "O_O_bonds": 0}, "structure_from_the_learned_potentials": {"cell_angstrom": [10.5, 10.5, 29.0], "elements": "O O O Si O O Si O O Si Si Si O O Si Si O Si O Si O Si Si Si O O Si O Si O O O Si Si O O Si O O Si O O Si O O O O O O O O O O Si O Si Si O O Si O O O O O O O O Si O O O O Hf Hf O O O O O O O O Hf Hf O O Hf O O O Hf O O O O Hf Hf O O O O Hf O Hf O O O Hf O Hf Hf O O O O O Hf Hf Hf O O O Hf Hf O O Hf O Hf O O O Hf O Hf O O O O Hf O Hf O O O O Y Y La O Y O O O O O La O Y Y O O Y", "tags": "01101111001111000100001000001101110101111011110100001100111001111000101021211221222121121211111111222211122221221211122112212211122222112112221111111111111111111111", "positions_angstrom": [[9.99, 1.163, 5.224], [4.243, 4.88, 12.037], [6.84, 1.091, 14.347], [6.334, 0.602, 7.014], [10.291, 8.394, 9.2], [6.448, 6.349, 12.266], [7.366, 7.127, 11.115], [0.477, 0.389, 9.499], [8.33, 4.993, 7.717], [7.31, 4.896, 8.981], [10.218, 1.742, 9.082], [5.056, 8.436, 9.953], [6.584, 0.878, 10.929], [8.264, 4.066, 9.991], [10.016, 8.405, 7.605], [2.273, 7.023, 6.834], [2.165, 5.665, 5.936], [4.795, 6.39, 12.282], [5.89, 4.426, 8.301], [10.462, 2.546, 6.014], [2.137, 4.033, 8.006], [7.879, 7.685, 5.791], [2.624, 4.663, 12.034], [8.198, 4.75, 6.1], [9.816, 9.944, 7.104], [5.176, 10.099, 6.462], [4.969, 8.501, 6.684], [7.59, 0.715, 5.996], [3.446, 2.239, 13.304], [7.137, 6.285, 9.747], [8.616, 7.689, 7.229], [2.582, 1.107, 14.099], [9.876, 4.316, 10.198], [6.242, 10.024, 14.472], [2.608, 6.528, 8.36], [8.718, 7.357, 11.928], [9.007, 10.452, 5.779], [2.315, 3.079, 12.421], [2.257, 4.993, 10.516], [7.662, 0.461, 9.799], [0.174, 2.895, 10.1], [3.49, 7.952, 6.24], [6.96, 2.448, 15.237], [5.516, 9.881, 12.987], [8.616, 1.631, 9.264], [2.647, 0.022, 18.078], [8.546, 9.016, 5.028], [10.07, 4.773, 11.677], [6.987, 0.029, 8.379], [0.841, 7.789, 6.884], [8.214, 6.169, 5.257], [1.482, 3.083, 5.653], [4.363, 7.302, 10.964], [5.245, 0.291, 11.66], [6.249, 7.796, 5.946], [5.566, 3.624, 6.902], [1.78, 5.251, 9.018], [8.239, 2.229, 16.322], [8.716, 9.974, 10.583], [2.477, 4.132, 6.421], [10.492, 2.224, 7.596], [7.381, 8.872, 14.53], [6.589, 8.472, 10.568], [4.496, 9.893, 10.491], [4.599, 6.654, 13.886], [5.664, 2.043, 7.214], [4.088, 3.887, 6.274], [4.992, 8.235, 8.273], [10.326, 9.617, 10.276], [6.736, 4.058, 5.853], [0.147, 5.33, 9.136], [9.41, 3.754, 5.67], [3.568, 0.479, 21.959], [8.923, 0.296, 19.836], [2.156, 5.736, 22.444], [4.964, 7.454, 18.126], [9.699, 0.461, 14.502], [8.776, 2.237, 23.923], [8.778, 9.233, 23.924], [0.913, 5.912, 16.394], [1.041, 0.486, 22.158], [6.292, 3.987, 22.159], [0.719, 9.237, 23.97], [10.139, 7.437, 16.165], [10.072, 0.485, 23.551], [5.551, 5.514, 16.448], [2.244, 7.552, 18.397], [2.157, 9.236, 22.444], [10.446, 0.666, 18.59], [8.777, 5.737, 23.926], [2.319, 9.301, 20.336], [8.946, 4.21, 19.81], [7.994, 2.243, 20.066], [8.741, 6.136, 15.587], [7.589, 5.712, 20.275], [4.861, 5.808, 19.997], [3.754, 7.527, 19.773], [6.734, 2.287, 18.172], [8.82, 7.48, 21.966], [3.527, 9.234, 23.917], [8.82, 0.481, 21.967], [0.718, 2.237, 23.971], [9.752, 0.708, 16.556], [10.419, 4.052, 18.417], [1.045, 9.259, 18.626], [6.293, 0.488, 22.158], [3.567, 3.983, 21.96], [1.039, 3.986, 22.156], [4.82, 7.486, 23.545], [7.559, 7.354, 18.256], [7.408, 9.237, 22.451], [2.155, 2.237, 22.443], [7.609, 9.235, 20.249], [5.966, 2.236, 23.972], [2.793, 4.578, 17.995], [5.424, 3.626, 18.917], [7.782, 4.216, 18.095], [4.82, 0.485, 23.544], [10.072, 3.985, 23.55], [1.121, 5.75, 18.625], [2.838, 2.252, 20.228], [1.042, 7.485, 22.157], [6.293, 7.487, 22.16], [3.663, 4.095, 19.769], [4.82, 3.986, 23.544], [5.967, 5.736, 23.972], [5.77, 2.389, 16.37], [6.178, 5.778, 18.41], [5.218, 0.932, 18.581], [7.407, 2.237, 22.45], [3.525, 2.234, 23.914], [3.527, 5.737, 23.915], [0.72, 5.735, 23.97], [10.072, 7.485, 23.55], [3.912, 3.205, 14.535], [8.88, 7.456, 19.825], [3.569, 7.482, 21.959], [10.301, 3.978, 14.353], [10.123, 9.131, 20.083], [8.817, 3.984, 21.967], [7.407, 5.737, 22.452], [5.966, 9.238, 23.972], [3.648, 0.381, 19.815], [0.553, 2.096, 16.139], [10.451, 7.909, 14.287], [0.411, 9.4, 11.723], [7.889, 0.36, 18.039], [6.217, 9.23, 18.277], [9.582, 4.094, 16.344], [3.334, 5.302, 15.581], [2.018, 5.568, 13.22], [10.339, 5.884, 13.333], [5.279, 10.005, 15.792], [4.449, 1.6, 12.207], [10.255, 7.398, 18.25], [10.145, 5.827, 20.165], [4.847, 9.233, 19.991], [3.674, 1.159, 16.302], [0.166, 9.384, 16.691], [9.239, 9.256, 13.125], [0.534, 2.06, 13.897], [2.337, 5.697, 20.313], [7.177, 3.872, 14.562], [6.704, 6.039, 14.712]]}, "structure_after_r2SCAN": {"cell_angstrom": [10.5, 10.5, 29.0], "elements": "O O O Si O O Si O O Si Si Si O O Si Si O Si O Si O Si Si Si O O Si O Si O O O Si Si O O Si O O Si O O Si O O O O O O O O O O Si O Si Si O O Si O O O O O O O O Si O O O O Hf Hf O O O O O O O O Hf Hf O O Hf O O O Hf O O O O Hf Hf O O O O Hf O Hf O O O Hf O Hf Hf O O O O O Hf Hf Hf O O O Hf Hf O O Hf O Hf O O O Hf O Hf O O O O Hf O Hf O O O O Y Y La O Y O O O O O La O Y Y O O Y", "tags": "01101111001111000100001000001101110101111011110100001100111001111000101021211221222121121211111111222211122221221211122112212211122222112112221111111111111111111111", "positions_angstrom": [[9.99, 1.163, 5.224], [4.162, 5.021, 11.923], [6.797, 1.158, 14.096], [6.334, 0.602, 7.014], [10.312, 8.415, 9.192], [6.33, 6.405, 12.07], [7.32, 7.197, 11.011], [0.489, 0.448, 9.527], [8.33, 4.993, 7.717], [7.31, 4.896, 8.981], [10.218, 1.793, 9.096], [5.016, 8.553, 9.894], [6.614, 0.926, 10.906], [8.237, 4.082, 10.014], [10.016, 8.405, 7.605], [2.273, 7.023, 6.834], [2.165, 5.665, 5.936], [4.69, 6.54, 12.133], [5.89, 4.426, 8.301], [10.462, 2.546, 6.014], [2.137, 4.033, 8.006], [7.879, 7.685, 5.791], [2.548, 4.808, 11.955], [8.198, 4.75, 6.1], [9.816, 9.944, 7.104], [5.176, 10.099, 6.462], [4.969, 8.501, 6.684], [7.59, 0.715, 5.996], [3.409, 2.394, 13.093], [7.19, 6.349, 9.645], [8.616, 7.689, 7.229], [2.568, 1.227, 13.85], [9.85, 4.404, 10.147], [6.179, 10.13, 14.323], [2.608, 6.528, 8.36], [8.61, 7.436, 11.909], [9.007, 10.452, 5.779], [2.26, 3.207, 12.225], [2.15, 5.142, 10.467], [7.673, 0.489, 9.775], [0.124, 2.956, 10.135], [3.49, 7.952, 6.24], [6.913, 2.581, 14.866], [5.4, 9.951, 12.874], [8.616, 1.662, 9.236], [2.594, 0.279, 17.73], [8.546, 9.016, 5.028], [10.087, 5.054, 11.536], [6.987, 0.029, 8.379], [0.841, 7.789, 6.884], [8.214, 6.169, 5.257], [1.482, 3.083, 5.653], [4.243, 7.464, 10.862], [5.213, 0.403, 11.557], [6.249, 7.796, 5.946], [5.566, 3.624, 6.902], [1.727, 5.278, 8.956], [8.201, 2.49, 15.941], [8.734, 10.005, 10.548], [2.477, 4.132, 6.421], [10.492, 2.224, 7.596], [7.342, 9.013, 14.451], [6.544, 8.548, 10.502], [4.481, 10.037, 10.361], [4.529, 6.868, 13.712], [5.664, 2.043, 7.214], [4.088, 3.887, 6.274], [4.992, 8.235, 8.273], [10.351, 9.64, 10.257], [6.736, 4.058, 5.853], [0.096, 5.319, 8.979], [9.41, 3.754, 5.67], [3.544, 0.762, 21.576], [8.896, 0.568, 19.475], [2.132, 6.019, 22.061], [5.093, 7.693, 17.801], [9.618, 0.667, 14.218], [8.753, 2.521, 23.54], [8.755, 9.516, 23.542], [0.595, 6.125, 16.204], [1.017, 0.77, 21.776], [6.268, 4.271, 21.776], [0.695, 9.52, 23.588], [9.616, 7.621, 16.096], [10.048, 0.769, 23.168], [5.516, 5.641, 16.156], [2.301, 7.802, 17.993], [2.133, 9.519, 22.061], [10.425, 0.942, 18.275], [8.754, 6.021, 23.543], [2.294, 9.557, 19.967], [8.932, 4.468, 19.466], [7.944, 2.514, 19.726], [8.634, 6.091, 15.185], [7.56, 6.04, 19.859], [4.854, 6.061, 19.627], [3.772, 7.79, 19.386], [6.713, 2.564, 17.803], [8.796, 7.764, 21.583], [3.503, 9.517, 23.534], [8.796, 0.765, 21.585], [0.694, 2.52, 23.589], [9.662, 0.92, 16.251], [10.467, 4.224, 18.213], [1.009, 9.503, 18.274], [6.269, 0.772, 21.775], [3.543, 4.266, 21.578], [1.015, 4.269, 21.773], [4.796, 7.769, 23.162], [7.8, 7.619, 17.632], [7.384, 9.52, 22.068], [2.131, 2.52, 22.06], [7.58, 9.475, 19.838], [5.942, 2.52, 23.589], [2.75, 4.826, 17.641], [5.418, 3.932, 18.527], [7.821, 4.454, 17.738], [4.796, 0.768, 23.161], [10.048, 4.269, 23.167], [1.079, 6.004, 18.312], [2.818, 2.532, 19.857], [1.018, 7.769, 21.775], [6.269, 7.771, 21.777], [3.65, 4.366, 19.398], [4.796, 4.269, 23.162], [5.943, 6.019, 23.59], [5.744, 2.58, 16.022], [6.197, 5.99, 18.048], [5.193, 1.239, 18.27], [7.383, 2.52, 22.067], [3.501, 2.518, 23.531], [3.503, 6.021, 23.532], [0.696, 6.018, 23.587], [10.048, 7.768, 23.167], [3.804, 3.388, 14.321], [8.878, 7.747, 19.466], [3.545, 7.765, 21.576], [10.333, 4.089, 14.092], [10.1, 9.423, 19.761], [8.793, 4.268, 21.585], [7.384, 6.02, 22.069], [5.943, 9.522, 23.589], [3.613, 0.65, 19.447], [0.557, 2.231, 15.849], [10.204, 8.076, 14.281], [0.411, 9.386, 11.703], [7.866, 0.655, 17.672], [6.191, 9.542, 17.835], [9.702, 4.233, 16.092], [3.25, 5.598, 15.346], [1.975, 5.718, 13.148], [10.264, 6.094, 13.276], [5.248, 10.178, 15.658], [4.453, 1.756, 12.038], [10.348, 7.682, 18.039], [10.107, 6.092, 19.845], [4.821, 9.514, 19.568], [3.595, 1.418, 16.006], [-0.12, 9.566, 16.47], [9.139, 9.393, 13.007], [0.503, 2.189, 13.599], [2.34, 5.971, 19.951], [7.003, 3.904, 14.017], [6.649, 5.996, 14.362]]}, "run_times": ["melt and quench of 2 cells with the learned potential PET-MAD, 64 runs (164 atoms): 2,254 to 5,238 s each on 4 vCPUs (AMD EPYC, Intel Xeon).", "r²SCAN relaxation, 128 runs (164 atoms): 128 to 759 s each on 16 vCPUs (AMD EPYC, Intel Xeon).", "HSE06 single point, 4 runs (164 atoms): 476 to 512 s each on 16 vCPUs (AMD EPYC)."]}